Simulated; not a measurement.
{"formula": "CaHfF6", "space_group": "Cmme", "property": "refractive index and optical absorption", "method": {"name": "r²SCAN by independent particles, moved to HSE06's gap, without excitons, local fields, phonons or spin–orbit coupling", "program": "dft", "known_error": "In our tests on 54 crystals with direct gaps over 1.2 eV, it missed the refractive index measured below the gap by 3% on average, while Abbe numbers were about a quarter too high, and absorption near the edge was often only half the measured."}, "notes": ["The onsets rest on HSE06's gap, which is too narrow in such halides, and leave out excitons, which lower a real edge and so take back part of that error. In our tests on five, that gap lay from 1.5 eV under the measured edge of absorption to 0.3 above it.", "Coordinates of k are in the reciprocal axes of the conventional cell.", "The remaining notes are on the crystal's structure and ground state.", "The gap of a halide in r²SCAN is typically 25 to 35% too narrow, by our tests."], "values": {"refractive_index_at_long_wavelengths": 1.53, "electronic_permittivity": 2.34, "refractive_index_at_589_nm": 1.54, "refractive_index_at_589_nm_by_polarisation": {"along a": 1.52, "along b": 1.54, "along c": 1.54}, "birefringence_at_long_wavelengths": 0.019, "birefringence_at_589_nm": 0.02, "abbe_number": 97, "onset_of_direct_absorption_at_1_per_μm_eV": 9.69, "onset_above_band_gap_eV": 0.15, "onset_of_direct_absorption_at_10_per_μm_eV": 9.86, "direct_absorption_at_589_nm_per_μm": 0, "efficiency_of_an_ideal_solar_cell_0.5_μm_thick_by_direct_absorption_percent": 0.0}, "structure": {"cell": {"a": 7.453, "b": 10.535, "c": 5.16}, "sites": [["Ca", "4g", 0, 0.25, 0.469], ["Hf", "4a", 0.25, 0, 0], ["F", "8m", 0, 0.0834, 0.1585], ["F", "16o", 0.1822, 0.1288, 0.7301]], "relaxed_in": "r²SCAN", "starting_structure": "a calculated one from the Open Quantum Materials Database"}, "ground_state": {"method": "r²SCAN", "program": "dft", "energy_above_hull_meV_per_atom": 13, "magnetic_order": "none"}, "notes_on_the_results": {"notes": ["Every transition is moved up by 1.60 eV, which makes the least direct gap 9.53 eV, as in HSE06. That is also its band gap.", "The transition across r²SCAN's least direct gap, at the zone-boundary point k = (0, 1, 0), is forbidden or nearly so: its Kane energy 2|p|²/m is under 0.01 eV. The first transition at that point whose mean Kane energy is 1 eV or more lies 0.69 eV higher.", "Some polarisation reaches 1 per μm at 9.65 eV, and at 9.89 eV all of them do, a spread of 0.25 eV. By axis, it is first reached at 9.89 eV along a, 9.65 eV along b and 9.67 eV along c.", "Up to 17 eV, the mean ε₂, smoothed by 0.1 eV, has peaks of 2.7 at 11.8 eV, 3.6 at 12.8 eV and 3.8 at 13.4 eV.", "The remaining notes are on the crystal's structure and ground state.", "Another structure of this formula, one from our own calculations in space group P4_2/m, lies 7 meV per atom below the crystal."]}, "run_times": {"this_property": ["HSE06 single point with band energies (16 atoms, 36 k-points, bands at 5 k-points): 15 s on 16 vCPUs (AMD EPYC).", "r²SCAN single point with independent-particle optics (16 atoms, 90 k-points, 153 bands, k·p interpolation between the k-points): 62 s on 4 vCPUs (AMD EPYC).", "r²SCAN single point with independent-particle optics (16 atoms, 90 k-points, 1 k-point for the optics, 57 empty bands): 19 s on 4 vCPUs (AMD EPYC).", "Together these used 9.4 vCPU-minutes."]}}